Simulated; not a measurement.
{"formula": "Dy3NiAlS7", "space_group": "P6_3", "property": "relaxed structure and formation energy", "method": {"name": "r²SCAN", "program": "our DFT code", "known_error": "On compounds of trivalent lanthanides with 4f in the core in our tests, it missed measured volumes by 1.5% and five formation enthalpies by 0.1 eV per atom on average. Its competing phases and elements may have used any of our builds. Put on one zero, their energies agreed within 0.13 meV per atom in nine of ten, but about one magnetic run in fifty ended in another state."}, "notes": ["A learned potential took the relaxation's first steps, and DFT finished it. No distortion of lower symmetry was looked for, except any that an order of spins or orbitals brings, so the crystal may be unstable against one.", "The hull is built from a list of measured and predicted phases of these elements, in the same method. Most of those were relaxed by a learned potential and then loosely by DFT, which in a few left the potential's cell as it was.", "A label such as S1 counts that element's sites, in the structure's order.", "Our list of phases has no other structure of this formula, so none was compared.", "Dy is calculated as trivalent, with its 4f electrons held in the core, so their moment and levels are left out. Its PAW file is pslibrary's, regenerated with an added f projector that was set by agreement with VASP.", "Holding 4f in the core leaves false steps in formation energy from one lanthanide to the next. The energy above the hull mostly cancels these steps. A frozen 4f shell overstates the lanthanides' contraction. In our r²SCAN tests against measured cells, insulators' volumes were typically 2% too large with Pr or Nd and 1 to 2% too small with Dy to Tm, against 0.5% too large with Y, La or Lu.", "r²SCAN can choose the wrong magnetic order, or give one to a crystal that really has none."], "caution": "Some of these results are doubtful; see the notes after them.", "values": {"formation_energy_eV_per_atom": -1.861, "energy_above_hull_meV_per_atom": 1, "band_gap_eV": 1.6, "gap_is_direct": false, "least_direct_gap_eV": 1.69, "density_g_per_cm3": 5.47, "volume_Å3_per_atom": 20.19, "magnetic_order_without_4f_moments": "antiferromagnetic", "kind_of_order_is_decided_in_this_method": true, "net_moment_without_4f_moments_μB_per_formula_unit": 0.0, "dimensions_of_bonding": 3, "is_polar": true, "nearest_neighbours_Å": {"Al–S": 2.23, "Ni–S": 2.42, "Dy–S": 2.74}, "neighbours": {"Dy": "7 S at 2.74 to 3.00 Å [2 more S at 3.82 to 3.84 Å]", "Ni": "6 S (3 at 2.42 and 3 at 2.50 Å) [NiS₆ octahedron, angles 84 to 95°]", "Al": "4 S (1 at 2.23 and 3 at 2.24 Å) [AlS₄ tetrahedron, angles 103 to 115°]", "S1": "1 Al at 2.23 Å and 3 Dy at 2.74 Å", "S2": "1 Al at 2.24 Å and 3 Dy (1 at 2.77, 1 at 2.83 and 1 at 3.00 Å)", "S3": "2 Ni at 2.42 and 2.50 Å and 3 Dy (1 at 2.75, 1 at 2.77 and 1 at 2.84 Å)"}, "shortest_distances_of_other_pairs_Å": {"Ni–Ni": 3.07, "Dy–Ni": 3.29, "Dy–Al": 3.56}, "lowest_mixture_of_other_formulas": [{"formula": "Dy3AlS6", "space_group": "Cmc2_1", "share_of_atoms": 0.833, "formation_energy_eV_per_atom": -2.137, "structure_is_by_analogy": true}, {"formula": "NiS", "space_group": "P6_3/mmc", "share_of_atoms": 0.167, "formation_energy_eV_per_atom": -0.486}], "energy_above_that_mixture_meV_per_atom": 1}, "structure": {"cell": {"a": 9.545, "c": 6.142}, "sites": [["Dy", "6c", 0.156, 0.3768, 0], ["Ni", "2a", 0, 0, 0.3336], ["Al", "2b", "1/3", "2/3", 0.4254], ["S", "2b", "1/3", "2/3", 0.788], ["S", "6c", 0.0897, 0.5679, 0.2713], ["S", "6c", 0.101, 0.2322, 0.594]], "relaxed_in": "r²SCAN", "before_relaxation": {"source": "a calculated one from the Materials Project", "space_group": "P6_3", "cell": {"a": 9.554, "c": 6.197}, "sites": [["Dy", "6c", 0.1544, 0.3759, 0], ["Ni", "2a", 0, 0, 0.3307], ["Al", "2b", "1/3", "2/3", 0.4264], ["S", "2b", "1/3", "2/3", 0.7882], ["S", "6c", 0.089, 0.5683, 0.2714], ["S", "6c", 0.0992, 0.2306, 0.5957]]}}, "notes_on_the_results": {"notes": ["Through its 7 S, Dy shares a face with 1 Ni, edges with 4 Dy, 1 Ni and 1 Al, and corners with 6 Dy, 1 Ni and 2 Al. Through its 6 S, Ni shares faces with 3 Dy and 2 Ni, edges with 3 Dy, and corners with 3 Dy. Through its 4 S, Al shares edges with 3 Dy, and corners with 6 Dy.", "The formation energy is relative to hcp Dy (taken without spin, though weak 5d moments would lower that metal by about 20 meV per atom in r²SCAN with 4f frozen), ferromagnetic fcc Ni, fcc Al and orthorhombic S₈.", "The relaxed crystal is itself among the listed phases, one from the Materials Project, and the Materials Project or the COD lists a sample in its space group.", "The band gap is indirect, from a point near k = (0.2, 0.03, 0.33) to L. At their nearest, the two edges' k-points lie 0.28 Å⁻¹ apart. The least direct gap lies at a point near k = (0.2, 0.07, 0.29). Here k is in the reciprocal axes of the conventional cell.", "Without a U, the gap in r²SCAN of a compound with moments on an open d shell can be several times too narrow."]}, "run_times": {"relaxation_and_ground_state": ["The learned potential PET-OMat, first guess at the structure, which DFT may not use (24 atoms): 9 s on 4 vCPUs (Intel Xeon).", "Our DFT code, r²SCAN single point, 3 runs (24 atoms, 36 k-points): from 17 s (light settings) to 42 s (spin-polarised) on 4 vCPUs (AMD EPYC), summing to 94 s.", "Our DFT code, r²SCAN single point, 8 runs (spin-polarised): from 12 s (24 atoms, 36 k-points, light settings) to 72 s (48 atoms, 32 k-points, light settings) on 16 vCPUs (AMD EPYC), summing to 5.0 min.", "Our DFT code, r²SCAN relaxation, 2 runs (24 atoms, 36 k-points, spin-polarised): 28 s (6 steps) and 28 s (5 steps) on 16 vCPUs (AMD EPYC).", "Our DFT code, r²SCAN single point with band energies, 3 runs (24 atoms, 96 k-points, spin-polarised): from 42 s (bands at 21 k-points) to 1.7 min (bands at 74 k-points) on 16 vCPUs (AMD EPYC), summing to 3.7 min.", "Together these used 2.7 vCPU-hours."]}}